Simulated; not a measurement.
{"formula": "LuTi2Ga4", "space_group": "I4/mmm", "property": "orbital make-up of the electronic states", "method": {"name": "r²SCAN, with Löwdin's projections of the states", "program": "our DFT code", "known_error": "In our tests on 61 crystals, our DFT code and VASP agreed within 0.05 eV on a centre and 1 point on a share nine times in ten, but another choice of orbitals often changes a share by 10 to 60% of itself, and typically moves a centre by 0.1 eV, or by 0.3 for an early metal's d and 0.7 for a metal's p."}, "notes": ["Our DFT code projects the states on free atoms' orbitals, made orthogonal by Löwdin's method, and our own script averages over energy, so counts and shares are approximate.", "A shell's centre is the mean energy of the middle 80% of its filled states, over all its element's atoms, and its marks are the means around their 10% and 90% points. Its count includes its share of the bonds, so a formally empty shell has one too.", "Energies are from the Fermi level, and states are counted down to −12 eV, or −17 for Lu 5d, Ti 3d, Ga 4s and Ga 4p. A shell may have gaps between its marks, so its centre is a mean and needn't be a level. Weight in a distant band can pull a mark far out, and the centre too.", "Densities of states are of both spins, and are converged to about 5%, except beside narrow peaks and in dips. Those at the Fermi level are averaged over about 0.1 eV, so beside a steep edge they take in its tail.", "The rest of the states lies in shells that aren't named, such as most elements' outer s, or in no orbital, as between the atoms. Most metals' empty p shells aren't projected on, so their neighbours' counts and shares take in part of that weight.", "The d shell of Lu is wide enough to take in part of the neighbours' states, so its weight in the filled states and at the Fermi level can be too high.", "r²SCAN puts Lu's filled 4f levels too high, so their centre is too shallow.", "These states are calculated without spin–orbit coupling, which would split Lu 4f.", "The remaining notes are on the crystal's structure and ground state.", "r²SCAN can give a metal moments that are too large, or that the real one lacks, and can choose the wrong order."], "structure": {"cell": {"a": 6.615, "c": 5.518}, "sites": [["Lu", "2a", 0, 0, 0], ["Ti", "4d", 0, 0.5, 0.25], ["Ga", "8h", 0.3042, 0.3042, 0]], "relaxed_in": "r²SCAN", "starting_structure": "a calculated one from the Materials Project"}, "values": {"filled_shells": {"Lu 5d": {"electrons_per_atom": 2.3, "centre_eV": -2.48, "lower_mark_eV": -7.4, "upper_mark_eV": -0.3}, "Lu 4f": {"electrons_per_atom": 14.0, "centre_eV": -4.87, "lower_mark_eV": -4.9, "upper_mark_eV": -4.8}, "Ti 3d": {"electrons_per_atom": 2.9, "centre_eV": -1.56, "lower_mark_eV": -4.6, "upper_mark_eV": -0.3}, "Ga 4s": {"electrons_per_atom": 1.0, "centre_eV": -6.85, "lower_mark_eV": -9.6, "upper_mark_eV": -3.0}, "Ga 4p": {"electrons_per_atom": 2.3, "centre_eV": -3.16, "lower_mark_eV": -7.6, "upper_mark_eV": -0.9}}, "states_at_the_fermi_level_per_eV_per_atom": 0.49, "mean_states_per_eV_per_atom_in_ranges_from_the_fermi_level": {"−1.5 to 0 eV": 0.6, "−0.3 to 0 eV": 0.58, "0 to 0.3 eV": 0.45, "0 to 1.5 eV": 0.52}, "shares_at_the_fermi_level_percent": {"Ti 3d": 61, "Ga 4p": 21, "Lu 5d": 12, "Ga 4s": 2, "the rest": 4}, "states_at_the_fermi_level_per_eV_per_atom_of_its_element": {"Lu 5d": 0.43, "Lu 4f": 0.003, "Ti 3d": 1.05, "Ga 4s": 0.016, "Ga 4p": 0.18}}, "ground_state": {"method": "r²SCAN", "program": "our DFT code", "energy_above_hull_meV_per_atom": 0, "magnetic_order": "antiferromagnetic"}, "notes_on_the_results": {"notes": ["Within 1.5 eV of the Fermi level the density of states, per eV and atom and averaged over about 0.1 eV, is highest (0.73) at −0.35 eV. Within 1.5 eV of the Fermi level it is lowest (0.44) at −0.80 eV."]}, "run_times": {"this_property": ["Our DFT code, r²SCAN single point with density of states (14 atoms, 252 k-points, 1,200-point k-mesh for the density of states, spin-polarised): 90 s on 16 vCPUs (AMD EPYC)."]}}